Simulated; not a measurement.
{"formula": "HfRh", "space_group": "Pm-3m", "property": "sound speeds, the Debye temperature, and rough estimates of the thermal conductivity", "method": {"name": "Christoffel's equation for sound, starting from the crystal as relaxed in revPBE", "program": "dft", "run_in": "revPBE", "by_quantity": ["Debye temperature, longitudinal speed of sound, transverse speed of sound: revPBE, from the elastic constants"], "in_general": "The elastic constants, from strained cells in the ground state's own method, give the speeds and the Debye temperature. Cahill's model gives the conductivity of a glass, and Slack's formula a rough one for the crystal, with no scattering calculated and the anharmonicity guessed from Poisson's ratio. In our test on 51 measured crystals, with r²SCAN's elastic constants, Slack's was typically off by a factor of 2.6, either way. The ground state's own program gives the stresses. Our own scripts fit the elastic constants to them, and apply the published formulas."}, "structure": {"cell": {"a": 3.291}, "sites": [["Hf", "1a", 0, 0, 0], ["Rh", "1b", 0.5, 0.5, 0.5]], "relaxed_in": "revPBE", "starting_structure": "a measured one from the Crystallography Open Database"}, "values": {"longitudinal_sound_speed_of_a_polycrystal_in_km/s": 3.94, "shear_sound_speed_of_a_polycrystal_in_km/s": 1.39, "Debye_mean_of_the_sound_speeds_in_km/s": 1.52, "highest_sound_speed_in_any_direction_in_km/s": 4.28, "lowest_sound_speed_in_any_direction_in_km/s": 0.77, "acoustic_impedance_of_a_polycrystal_in_MRayl": 51.7, "Debye_temperature_from_the_elastic_constants_in_K": 173, "least_lattice_thermal_conductivity_at_300_K_by_Cahill's_model_in_W/(m_K)": 0.52, "lattice_thermal_conductivity_at_300_K_by_Slack's_formula_in_W/(m_K)": null}, "notes_on_the_results": {"notes": ["Sound, from the elastic constants by the DFT code's revPBE: in a polycrystal 3.94 km/s lengthwise and 1.39 in shear, from a bulk modulus of 170 GPa, a shear modulus of 25.5 GPa and a density of 13.11 g/cm³. Its acoustic impedance is 51.7 MRayl.", "The three waves' speeds in km/s are 3.71, 2.01 and 2.01 along a. Over all directions they range from 0.77 to 4.28.", "Debye temperature: 173 K, from a mean speed of 1.52 km/s, which is over the single crystal's directions and weights the slowest waves most.", "Cahill's model gives 0.52 W/(m K) at 300 K for the conductivity that its lattice would have as a glass, which is roughly the least that it could have.", "In revPBE it is a metal, whose electrons carry and scatter heat, so Slack's estimate is left out."]}, "run_times": {"this_calculation": ["revPBE relaxation in a fixed cell for the elastic constants, 2 runs (2 atoms, 25×25×25 k-mesh, 1 step): 5 to 11 s each on 16 vCPUs."]}}